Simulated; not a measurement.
{"formula": "Cu2MnSbS4", "space_group": "I-42m", "property": "magnetic ground state among collinear orders", "method": {"name": "r²SCAN", "program": "dft", "known_error": "On metals of V to Ni other than oxides and halides in our tests, it told rightly whether a magnet has a net moment or is an antiferromagnet in 82 of 96, made strong magnets' net moments 14% too large on average, and gave moments to 13 of 22 that have no magnetic order. Its competing phases and elements may have used any of our builds. Put on one zero, their energies agreed within 0.13 meV per atom in nine of ten, but about one magnetic run in fifty ended in another state."}, "notes": ["The moments are spins alone, and a site's is that within a sphere whose radius is about 0.4 of its atom's shortest bond.", "The values with spin–orbit coupling rest on a further run, with no atom moved and the spins started along c. All the others leave it out.", "The polarisation is averaged over about 0.1 eV.", "Moments that are too large can reverse the polarisation's sign, as they do in iron.", "In our tests r²SCAN made most magnetic metals' net moments too large, a few by over half. A weak moment can be several times too large, and even a large one may not be real.", "Without a U, r²SCAN can turn an insulating sulfide or selenide with moments into a metal, as r²SCAN did GaV₄S₈ in our tests, though most such metals had no gap in HSE06 either."], "caution": "Some of these results are doubtful; see the notes after them.", "values": {"magnetic_order": "ferromagnetic", "kind_of_order_is_decided_in_this_method": true, "net_moment_μB_per_formula_unit": 4.12, "magnetisation_T": 0.29, "site_moments_μB": {"Cu": -0.04, "Mn": 4.0, "S": -0.07}, "spin_polarisation_at_fermi_level_percent": 20, "with_spin_orbit": {"sizes_of_spin_moments_μB": {"Mn": 4.0}, "net_spin_moment_μB_per_formula_unit": 4.03}, "without_it_on_the_same_k_points": {"sizes_of_spin_moments_μB": {"Mn": 4.0}, "net_spin_moment_μB_per_formula_unit": 4.03}, "list_of_orders": [{"order": "parallel spins", "energy_meV_per_magnetic_atom": 0}, {"order": "spins opposed in none of the Mn–Mn pairs at 5.54 Å and half at 6.68 Å", "energy_meV_per_magnetic_atom": 23}, {"order": "spins opposed in none of the Mn–Mn pairs at 5.54 Å and all at 6.68 Å", "energy_meV_per_magnetic_atom": 44}, {"order": "spins opposed in half of the Mn–Mn pairs at 5.54 Å and half at 6.68 Å", "energy_meV_per_magnetic_atom": 65}, {"order": "spins opposed in all of the Mn–Mn pairs at 5.54 Å and half at 6.68 Å", "energy_meV_per_magnetic_atom": 78}]}, "structure": {"cell": {"a": 5.542, "c": 10.817}, "sites": [["Cu", "4d", 0, 0.5, 0.25], ["Mn", "2a", 0, 0, 0], ["Sb", "2b", 0, 0, 0.5], ["S", "8i", 0.2349, 0.2349, 0.1385]], "relaxed_in": "r²SCAN", "starting_structure": "a calculated one from the Alexandria database"}, "ground_state": {"method": "r²SCAN", "program": "dft", "energy_above_hull_meV_per_atom": 94}, "notes_on_the_results": {"notes": ["By their coarse meshes of k-points, the list's energies can be several meV off.", "This is the lowest state found from five collinear starts. The list's distances and energies, per Mn, are from rougher runs with fewer k-points, on the structure relaxed from parallel spins. With the two compared states relaxed and with the full k-points, the best other state of short period (spins opposed in none of the pairs at 5.54 Å and all at 6.68 Å) lies 45 meV per Mn higher. An order that turns over less often, as with two layers up and two down, or unevenly, as with one spin in four, lies closer to parallel spins, at +24 meV per Mn with the full k-points, but isn't counted as the best other state.", "It isn't a half-metal: the minority spin has a gap of 0.83 eV, but the Fermi level lies 0.11 eV below it."]}}